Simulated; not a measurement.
{"property": "XPS core-level shifts at a defect", "host": "monoclinic HfO₂", "formula": "HfO2", "space_group": "P2_1/c", "defect": "Ca on a site of Hf next to S on a site of O", "symbol": "Ca_Hf–S_O(-2)", "charge": -2, "series": ["Core-level shifts of Ca in monoclinic HfO₂", "Core-level shifts of S in monoclinic HfO₂", "Core-level shifts of the host's atoms around a guest on a site of Hf next to S on a site of O in monoclinic HfO₂"], "method": "Every value is calculated by DFT, and not measured, in the plane-wave PAW program VASP 6.6.1. The cell has 144 sites, on a lattice from r²SCAN in our DFT code, with one mean-value k-point, a cutoff of 410 eV and the PAW files Ca_sv, Hf_sv_GW, O and S_GW. The start is the lowest state of this charge in an earlier search of many sites, shapes and spins, in r²SCAN and HSE06. Its relaxation is in the meta-GGA r²SCAN, as a closed shell. That state's bonds, charges and core levels are used to choose at most three atoms, within 5.5 Å of the defect. On that structure, r²SCAN, the screened hybrid HSE06 and the GGA PBEsol give each one's binding energy as the difference of two total energies (ΔSCF), without and with a whole core hole. Its electron leaves the cell, the valence electrons relax, and the atoms and the other core electrons are held. The hole has no spin, and there is no spin–orbit coupling. Such an energy holds a constant of the PAW file, so only its shift is given, from a reference in the same supercell. Our own code aligns each cell with the perfect one by its far atoms' core levels, and takes out the potential of a charged defect's images, as Kumagai and Oba's point charges (Phys. Rev. B 89, 195205) in the crystal's calculated static permittivity. Bader charges are from critic2, with the smooth valence density summed in the whole density's basins, so they can differ from all-electron ones. The warm-ups start from neutral atoms' density, which in a charged cell draws a harmless warning from VASP's mixer (BRMIX).", "definitions": "A positive shift is to a higher binding energy. It's that between two peaks of one sample, with one Fermi level, in the limit of few defects. A defect that moves the Fermi level also moves all the peaks together, which isn't counted. A charged defect's own potential is counted, with no screening by free carriers or by a nearby defect of the other sign. The initial-state part is from the Kohn–Sham core level in the ground state, and the screening part is the rest, which is negative where the electrons screen the hole better than at the reference. The final state is the one that an SCF with a closed shell reached, and there are no satellites, widths or intensities. Few atoms lie beside a dilute defect, so a shift doesn't show that its peak could be seen. A small v is a vacancy.", "lab_check": "This method missed its lab check, whose mark was a mean miss of 25%. On 36 shifts of a host's atom with one or two known bonds changed, r²SCAN's mean miss was 0.63 eV, or 56% of the measured shifts' mean size (59% in HSE06 and 52% in PBEsol). Of the 34 that were measured at 0.3 eV or more, it gave 33 the right sign and 1 almost no shift, but it gave the smaller shift of Si–H in silicon the wrong sign. All are lines of O, C, Si, Ge or As, so no metal's line was checked, and none was measured at a lone defect in a bulk crystal. They are of the same bond at a surface, at an interface or in a film, where its strain, screening and charge differ. Our shift was too large in 13 of the 14 where our defect was charged (mostly O–H), and too small in 15 of the 22 where it was neutral. On 6 shifts between two forms of a guest, mostly in heavily doped or implanted samples, r²SCAN's mean miss was 2.55 eV (89%), with every sign right. Most of that miss is from two shifts in SiO₂ between forms of opposite charge, which it made about 2.5 times too large.", "known_error": "In our tests in r²SCAN, a cell about twice as large moved 35 shifts at 16 charged defects by a mean 0.02 eV (1.5% of their mean size) and at most 0.08, and 12 shifts at 6 neutral ones by a mean 0.04 eV (6%) and at most 0.15, at a deep defect in silicon. A cutoff of 600 eV with harder PAW files for the light elements moved 20 shifts by a mean 0.01 eV (0.7%). Like atoms' core levels in the perfect cells differ by up to 0.04 eV, and mostly by under 0.01, so a shift of under 0.1 eV means little. Searching 61 defects again, with three times the random moves, found a lower state at 7 of their 183 stable charges (4%).", "notes": ["A list of an atom's neighbours stops at twelve or fourteen, and may skip mere contacts, so more atoms can lie within its range of lengths.", "In our tests on a few gas molecules, the frozen core of this PAW file for S made S 2p shifts about 6% larger than all-electron ΔSCF's in PySCF.", "In our tests on a few gas molecules, this PAW file for Hf, with its frozen core, made Hf 4f shifts from the HfO₂ molecule's line about 0.3 eV (19%) larger than all-electron ΔSCF's in PySCF."], "lines": [{"line": "Ca 2p", "atom": "Ca1", "which": "the defect's own Ca", "neighbours_in_r²SCAN": "6 O at 2.20 to 2.43 Å and 1 S at 2.70 Å", "Bader_charge_in_r²SCAN_e": 1.55, "against": "the line of Ca_Hf(-2) in the same crystal", "shift_eV": {"r²SCAN": 0.13, "HSE06": 0.15, "PBEsol": 0.1}, "agreement_between_methods": "The three methods don't settle the sign, as at least one is within 0.1 eV of zero. They span 0.05 eV, or 39% of their mean size.", "parts_in_r²SCAN_eV": {"initial_state": 0.3, "screening": -0.17}, "alignment_and_images_included_in_r²SCAN_eV": 0.09, "reference_sites_in_r²SCAN": [{"neighbours": "7 O at 2.20 to 2.40 Å", "Bader_charge_e": 1.56}]}, {"line": "S 2p", "atom": "S2", "which": "the defect's own S", "neighbours_in_r²SCAN": "4 Hf at 2.37 to 3.13 Å, 8 O at 2.66 to 3.04 Å and 1 Ca at 2.70 Å", "Bader_charge_in_r²SCAN_e": -1.16, "against": "the line of S_O(0) in the same crystal", "shift_eV": {"r²SCAN": -0.64, "HSE06": -0.66, "PBEsol": -0.61}, "agreement_between_methods": "The three methods agree on the sign. They span 0.05 eV, or 8% of their mean size.", "parts_in_r²SCAN_eV": {"initial_state": -0.63, "screening": -0.01}, "alignment_and_images_included_in_r²SCAN_eV": -0.42, "reference_sites_in_r²SCAN": [{"neighbours": "5 Hf at 2.37 to 3.18 Å and 8 O at 2.68 to 3.00 Å", "Bader_charge_e": -1.11}]}, {"line": "Hf 4f", "atom": "Hf9", "which": "the Hf whose bonds the defect changes most, or one of several such, which is on or near a site of its own, 2.4 Å from the nearest part of the defect", "neighbours_in_r²SCAN": "6 O at 2.06 to 2.22 Å and 1 S at 2.40 Å", "Bader_charge_in_r²SCAN_e": 2.54, "against": "the line of Hf in the perfect crystal", "shift_eV": {"r²SCAN": -0.68, "HSE06": -0.69, "PBEsol": -0.67}, "agreement_between_methods": "The three methods agree on the sign. They span 0.02 eV, or 3% of their mean size.", "parts_in_r²SCAN_eV": {"initial_state": -0.49, "screening": -0.19}, "alignment_and_images_included_in_r²SCAN_eV": -0.33, "reference_sites_in_r²SCAN": [{"neighbours": "7 O at 2.04 to 2.25 Å", "Bader_charge_e": 2.65}]}], "structure_in_r²SCAN": {"shape": "One Ca lies on a 7-fold site of Hf, with 6 O at 2.20 to 2.43 Å and 1 S at 2.70 Å. One S lies 0.89 Å from a 3-fold site of O, with 3 Hf at 2.37 to 2.84 Å, 8 O at 2.66 to 3.04 Å and 1 Ca at 2.70 Å. Those two atoms are 2.70 Å apart. The site of O that holds S is of kind 2 of 2, which has 3 Hf at 2.04 to 2.14 Å in the perfect crystal.", "largest_force_eV_per_Å": 0.02, "triplet_above_the_closed_shell_at_this_structure_and_k_point_eV": 3.89, "nearest_and_most_shifted_atoms": {"columns": "atom, x, y and z (Å from the defect's middle), Bader charge (e), and initial-state shift (eV; Ca 2p, Hf 4f, O 1s and S 2p) from its own site in the perfect crystal, or for one of the defect's own atoms from its reference", "rows": ["Ca1 -0.223 -0.150 -1.322 +1.55 +0.30", "S2 0.223 0.150 1.322 -1.16 -0.63", "O3 0.971 1.570 -2.009 -1.29 -0.95", "O4 1.731 -1.158 -0.964 -1.29 -0.90", "O5 -0.946 -1.650 -2.831 -1.35 -0.78", "O6 -1.432 -1.775 -0.093 -1.33 -0.75", "Hf7 -0.833 2.276 1.383 +2.52 -0.49", "O8 -1.439 1.033 -3.013 -1.35 -0.80", "Hf9 2.452 -0.620 0.883 +2.54 -0.49", "O10 -1.921 1.196 -0.220 -1.35 -0.83", "O11 1.275 -2.282 1.503 -1.29 -0.54", "O12 -0.122 1.765 3.509 -1.29 -0.56", "Hf13 -1.038 -0.028 3.857 +2.62 -0.28", "O14 -1.761 -1.559 2.524 -1.35 -0.49", "O15 -2.335 1.019 2.361 -1.35 -0.48", "O16 2.947 0.955 2.305 -1.35 -0.36"]}, "references": {"Ca_Hf(-2)": "One Ca lies on a 7-fold site of Hf, with 7 O at 2.20 to 2.40 Å.", "S_O(0)": "One S lies 0.70 Å from a 3-fold site of O, with 4 Hf at 2.37 to 3.05 Å and 8 O at 2.68 to 3.00 Å. The site of O that holds S is of kind 2 of 2, which has 3 Hf at 2.04 to 2.14 Å in the perfect crystal."}, "primitive_cell_Å": ["5.1136 0.0000 -0.0068", "0.0000 5.1816 0.0000", "-0.8647 0.0000 5.2237"], "supercell_matrix": [[-1, 2, -1], [1, 2, 1], [2, -1, -1]], "nearest_image_Å": 12.4}, "run_times": ["r²SCAN relaxation in VASP, with core levels and a triplet's single point, 3 runs (144 atoms): 564 to 1,166 s each on 16 vCPUs (AMD EPYC, Intel Xeon).", "r²SCAN relaxation of the perfect cell in VASP, with core levels and Bader charges (144 atoms): 341 s on 16 vCPUs (AMD EPYC).", "r²SCAN single point in VASP, and its Bader charges in critic2, 4 runs (144 atoms): 248 to 348 s each on 16 vCPUs (AMD EPYC).", "r²SCAN single points without a core hole and with each, in VASP, from a semilocal warm-up, 5 runs (144 atoms): 305 to 972 s each on 16 vCPUs (AMD EPYC, Intel Xeon).", "HSE06 single point without a core hole, in VASP, from a semilocal warm-up, 4 runs (144 atoms): 1,096 to 1,795 s each on 16 vCPUs (AMD EPYC, Intel Xeon).", "HSE06 single point with a core hole, in VASP, from a semilocal warm-up, 8 runs (144 atoms): 1,126 to 1,721 s each on 16 vCPUs (AMD EPYC, Intel Xeon).", "PBEsol single points without a core hole and with each, in VASP, from a semilocal warm-up, 5 runs (144 atoms): 185 to 616 s each on 16 vCPUs (AMD EPYC, Intel Xeon).", "PBEsol single point without a core hole, in VASP, from a semilocal warm-up (144 atoms): 222 s on 16 vCPUs (AMD EPYC)."]}